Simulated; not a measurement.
{"material": "GaSe-type In₂SSe (S–In–In–Se from the bottom) on InSe, antiparallel", "series": ["One layer on InSe, antiparallel, on a common lattice: the upper layer changes", "GaSe-type In₂SSe (S–In–In–Se from the bottom) on one layer, antiparallel, on a common lattice: the lower layer changes"], "method": "Plane-wave PAW DFT in VASP, with static nuclei and a dipole correction, for a free-standing stack. It's relaxed in r²SCAN+rVV10 at 380 eV and 12×12 k-points, and again in each of rev-vdW-DF2, optB86b-vdW and LDA, on that method's own lattice. The layers are strained to one lattice, at which their tensions cancel, so there is no moiré. HSE06-D3(BJ) gives single points on the r²SCAN+rVV10 structures, at 350 eV and 6×6 k-points. Levels are generalised Kohn–Sham ones, on the mesh and the lines of symmetry, or for HSE06 on its mesh and at the main method's edges and valleys. Spin–orbit coupling is left out unless it's named, and starts with spin were tried in r²SCAN+rVV10. Each layer's type of structure is assumed, and it may never have been made in that form. The whole upper layer is shifted along the cell's long diagonal, and at each shift only its mean place in the plane is held. Each stacking keeps its symmetry, which in the hollows is threefold. Barriers and stresses are read from a Fourier series through those energies and slopes. Real bilayers switch by moving their walls, so the barrier gives no coercive field. The FFT grids are set by hand, so that compared runs share them, and VASP warns wherever one is under its accurate size.", "definitions": "In the eclipsed stacking the facing anions lie over each other, and the hollow ones are a third and two thirds of the cell's long diagonal from it. A stacking's letters are its planes' sites from the bottom, with capitals for the anions and a space between layers. Two layers are parallel if the sites run the same way from the first plane of each to its second. The binding energy is against the layers alone on the same lattice, per area of one interface, and a spacing is between the facing planes of atoms. The potential's step is the electrostatic potential in the vacuum above less that below, and so is positive where the dipole points up. An electron's vacuum level is that much higher below than above. The polarisation is the dipole per area, which is ε₀ times the step. The moved electrons are those that cross the middle of a gap as the layers are put together.", "known_errors": ["Against measurements, r²SCAN+rVV10's mean absolute error, as a share of their mean, is 16% for the steps of BN's and four dichalcogenides' parallel stacks of 2 to 6 layers (chiefly Wang et al., arXiv:2108.07659, and Cao et al., arXiv:2407.20303; 14 values, mostly too low; 18% in changes between like cases, with 13 of 16 the right way; mark met); 2.8% for a BN bilayer's steps up to 1.7 GPa (arXiv:2609.30491; 5 values, mostly too high; 13% in changes between like cases, with 10 of 10 the right way; mark met); 6% for the splittings at K between the layers of WSe₂ (2 values; 36% in changes between like cases, with 1 of 1 the right way; mark met); 7% for bilayers' shear modes (10 values, mostly too low; 29% in changes between like cases, with 4 of 4 the right way; mark met); 6% for their breathing modes (7 values, mostly too low; 48% in changes between like cases, with 5 of 5 the right way; mark met); 51% for a shear wall's width in WS₂ (Weston et al., arXiv:1911.12664, who don't define it; 1 value, too high; mark missed); 0.3% for hexagonal layers' lattice constants, against their bulk crystals' (11 values, mostly too high; 2.2% in changes between like cases, with 53 of 53 the right way; mark met); 1.6% for the distances between layers' middles, against their bulk crystals' (13 values, mostly too high; 3.4% in changes between like cases, with 67 of 67 the right way; mark met). The marks are our own, and were set beforehand.", "Barriers and binding energies weren't checked against measurements. In an early sample of these bilayers, the bridge's energy differs from the RPA's by 6% (40 cases, and 30% at worst) in r²SCAN+rVV10, and by 77% (40 cases, mostly above, and 124% at worst) in HSE06-D3(BJ). Neither the RPA nor HSE06-D3(BJ) has its own spacings, on which that energy depends steeply.", "The LDA has no long-range dispersion. Its binding energies in an early sample of bilayers differ from r²SCAN+rVV10's by 34% (144 cases, mostly below, and 50% at worst).", "In an early sample, Quantum ESPRESSO differs from VASP by 7% (47 cases, mostly below, and at worst −9.9 against +1.9 mV) in the step, and 11% (56 cases, mostly below, and 18% at worst) in the bridge's energy. Each such percentage is the sum of the differences' sizes over the sum of the values'. A later case can differ by more than the sample's worst.", "A Janus layer's own step differs between the codes through Quantum ESPRESSO's potentials, which were made for PBE. In one MoSSe layer its step is 11% under VASP's with PseudoDojo's and 5% over with SG15's, while harder potentials move VASP's by under 2%.", "Band edges and gaps weren't checked against measurements. These methods' gaps, HSE06's included, are usually under a free layer's quasiparticle gap."], "layers_from_the_bottom": [{"layer": "InSe", "structure": "of GaSe's type", "r²SCAN+rVV10": {"own_lattice_constant_A": 4.005, "strain_percent": -0.97, "size_of_its_own_step_V": 0.0}}, {"layer": "GaSe-type In₂SSe (S–In–In–Se from the bottom)", "structure": "of GaSe's type", "r²SCAN+rVV10": {"own_lattice_constant_A": 3.93, "strain_percent": 0.93, "size_of_its_own_step_V": 0.169}}], "symmetry": "The two hollow stackings aren't related by symmetry, so they can differ in energy, and their dipoles needn't be opposite.", "lattice_constant_A": {"r²SCAN+rVV10": 3.966, "rev-vdW-DF2": 3.995, "optB86b-vdW": 3.982, "LDA": 3.913}, "binding_energy_in_the_lower_hollow_meV_per_A2": {"r²SCAN+rVV10": 14.91, "LDA": 10.19}, "stackings": {"first hollow": {"sites": "AbbA BaaB", "spacing_A": {"r²SCAN+rVV10": 3.095, "rev-vdW-DF2": 3.018, "optB86b-vdW": 3.022, "LDA": 2.899}, "potential's_step_mV": {"r²SCAN+rVV10": 113.4, "rev-vdW-DF2": 143.6, "optB86b-vdW": 149.5, "LDA": 116.8, "HSE06-D3(BJ)": 128.0}, "upward_force_left_on_the_upper_layer_eV_per_A_per_cell": {"HSE06-D3(BJ)": -0.081}, "electrons_moved_up_1e12_per_cm2": {"r²SCAN+rVV10": [1.32]}, "shear_mode_of_rigid_layers_per_cm": {"r²SCAN+rVV10": 13.1, "rev-vdW-DF2": 12.5, "optB86b-vdW": 12.6, "LDA": 13.3}, "breathing_mode_of_rigid_layers_per_cm": {"r²SCAN+rVV10": 24.6, "rev-vdW-DF2": 24.8, "optB86b-vdW": 24.8, "LDA": 26.2}, "gap_eV": {"r²SCAN+rVV10": 1.577, "rev-vdW-DF2": 1.023, "rev-vdW-DF2 with spin–orbit coupling": 0.995, "optB86b-vdW": 1.097, "LDA": 1.163, "HSE06": 1.947}, "valence_and_conduction_edges_against_the_vacuum_above_eV": {"r²SCAN+rVV10": [-5.968, -4.391], "rev-vdW-DF2": [-5.851, -4.828], "rev-vdW-DF2 with spin–orbit coupling": [-5.813, -4.818], "optB86b-vdW": [-5.826, -4.729], "LDA": [-5.835, -4.673], "HSE06": [-6.194, -4.246]}, "their_places": {"r²SCAN+rVV10": ["0.15 of the way from Γ to K, with 56% and 44% on the layers from the bottom", "Γ, with 24% and 76% on the layers from the bottom"], "rev-vdW-DF2 with spin–orbit coupling": ["0.15 of the way from Γ to K, with 58% and 42% on the layers from the bottom", "Γ, with 29% and 71% on the layers from the bottom"], "HSE06": ["0.15 of the way from Γ to K, with 59% and 41% on the layers from the bottom", "Γ, with 24% and 76% on the layers from the bottom"]}}, "second hollow": {"sites": "AbbA CbbC", "energy_over_the_first_hollow_meV_per_cell": {"r²SCAN+rVV10": 2.02, "optB86b-vdW": -6.88, "LDA": -6.7, "HSE06-D3(BJ)": -7.22}, "spacing_A": {"r²SCAN+rVV10": 3.022, "rev-vdW-DF2": 2.889, "optB86b-vdW": 2.904, "LDA": 2.741}, "potential's_step_mV": {"r²SCAN+rVV10": 137.8, "rev-vdW-DF2": 161.7, "optB86b-vdW": 167.2, "LDA": 131.4, "HSE06-D3(BJ)": 156.6}, "upward_force_left_on_the_upper_layer_eV_per_A_per_cell": {"HSE06-D3(BJ)": -0.082}, "electrons_moved_up_1e12_per_cm2": {"r²SCAN+rVV10": [0.84]}, "shear_mode_of_rigid_layers_per_cm": {"r²SCAN+rVV10": 14.0, "rev-vdW-DF2": 15.2, "optB86b-vdW": 15.0, "LDA": 16.9}, "breathing_mode_of_rigid_layers_per_cm": {"r²SCAN+rVV10": 22.7, "rev-vdW-DF2": 23.0, "optB86b-vdW": 22.9, "LDA": 23.8}, "gap_eV": {"r²SCAN+rVV10": 1.516, "rev-vdW-DF2": 0.951, "rev-vdW-DF2 with spin–orbit coupling": 0.924, "optB86b-vdW": 1.029, "LDA": 1.065, "HSE06": 1.887}, "valence_and_conduction_edges_against_the_vacuum_above_eV": {"r²SCAN+rVV10": [-5.917, -4.401], "rev-vdW-DF2": [-5.789, -4.838], "rev-vdW-DF2 with spin–orbit coupling": [-5.752, -4.828], "optB86b-vdW": [-5.767, -4.739], "LDA": [-5.752, -4.687], "HSE06": [-6.139, -4.252]}, "their_places": {"r²SCAN+rVV10": ["0.15 of the way from Γ to K, with 58% and 42% on the layers from the bottom", "Γ, with 23% and 77% on the layers from the bottom"], "rev-vdW-DF2 with spin–orbit coupling": ["0.15 of the way from Γ to K, with 59% and 41% on the layers from the bottom", "Γ, with 28% and 72% on the layers from the bottom"], "HSE06": ["0.15 of the way from Γ to K, with 60% and 40% on the layers from the bottom", "Γ, with 23% and 77% on the layers from the bottom"]}}, "bridge": {"sites": "midway between the hollows", "energy_over_the_first_hollow_meV_per_cell": {"r²SCAN+rVV10": 20.48, "LDA": 18.42, "HSE06-D3(BJ)": 25.34}, "spacing_A": {"r²SCAN+rVV10": 3.203, "LDA": 2.99}, "potential's_step_mV": {"r²SCAN+rVV10": 143.6, "LDA": 149.3, "HSE06-D3(BJ)": 159.5}, "upward_force_left_on_the_upper_layer_eV_per_A_per_cell": {"HSE06-D3(BJ)": -0.081}}, "eclipsed": {"sites": "AbbA AccA", "energy_over_the_first_hollow_meV_per_cell": {"r²SCAN+rVV10": 88.12, "optB86b-vdW": 89.47, "LDA": 76.6, "HSE06-D3(BJ)": 129.46}, "spacing_A": {"r²SCAN+rVV10": 3.828, "rev-vdW-DF2": 3.734, "optB86b-vdW": 3.722, "LDA": 3.668}, "potential's_step_mV": {"r²SCAN+rVV10": 190.3, "rev-vdW-DF2": 236.0, "optB86b-vdW": 240.7, "LDA": 214.5, "HSE06-D3(BJ)": 204.3}, "upward_force_left_on_the_upper_layer_eV_per_A_per_cell": {"HSE06-D3(BJ)": -0.072}}}, "sliding_between_the_hollows": {"change_in_the_step_from_the_first_to_the_second_mV": {"r²SCAN+rVV10": 24.3, "rev-vdW-DF2": 18.2, "optB86b-vdW": 17.7, "LDA": 14.6, "HSE06-D3(BJ)": 28.6}, "half_the_change_in_polarisation_pC_per_m": {"r²SCAN+rVV10": 0.108, "rev-vdW-DF2": 0.08, "optB86b-vdW": 0.078, "LDA": 0.065, "HSE06-D3(BJ)": 0.127}, "methods_agree_on_that_change's_sign": "yes", "methods_agree_on_the_lower_hollow": "no", "barrier_from_the_lower_hollow_meV_per_cell": {"r²SCAN+rVV10": 20.58, "LDA": 25.14}, "barrier_from_the_lower_hollow_meV_per_A2": {"r²SCAN+rVV10": 1.511, "LDA": 1.896}, "barrier_from_the_higher_hollow_meV_per_cell": {"r²SCAN+rVV10": 18.57, "LDA": 18.43}, "largest_shear_stress_out_of_the_lower_hollow_MPa": {"r²SCAN+rVV10": 312.0, "optB86b-vdW": 384.0, "LDA": 450.0}}, "r²SCAN+rVV10_along_the_long_diagonal": {"shift_from_the_eclipsed_stacking_A": [0.0, 1.145, 2.29, 2.862, 3.435, 4.007, 4.58, 5.725], "energy_meV_per_cell": [88.12, 56.42, 0.0, 10.82, 20.48, 13.42, 2.02, 58.25], "spacing_A": [3.828, 3.5, 3.095, 3.158, 3.203, 3.121, 3.022, 3.503], "potential's_step_mV": [190.3, 167.9, 113.4, 127.3, 143.6, 144.1, 137.8, 173.5]}, "r²SCAN+rVV10_structure_in_the_first_hollow": {"cell_A": [[3.435, -1.9832, 0.0], [3.435, 1.9832, 0.0], [0.0, 0.0, 28.0]], "fractional_positions": {"Se": "0.0000 0.0000 0.2555; 0.0000 0.0000 0.4479; 0.3333 0.3333 0.7445", "In": "0.3333 0.3333 0.3020; 0.3333 0.3333 0.4015; 0.0000 0.0000 0.5983; 0.0000 0.0000 0.6980", "S": "0.3333 0.3333 0.5584"}}, "run_times": ["r²SCAN+rVV10 relaxation in VASP, 8 runs (4 atoms): 128 to 451 s each on 8 vCPUs (AMD EPYC, Intel Xeon).", "r²SCAN+rVV10 relaxation in VASP, 7 runs (4 to 8 atoms): 197 to 879 s each on 16 vCPUs (AMD EPYC, Intel Xeon).", "r²SCAN+rVV10 relaxation in VASP, 6 runs (8 atoms): 574 to 1,035 s each on 32 vCPUs (AMD EPYC, Intel Xeon).", "r²SCAN+rVV10 single point and bands in VASP, 2 runs (8 atoms): 250 to 303 s each on 32 vCPUs (AMD EPYC).", "r²SCAN+rVV10 single points in VASP, 2 runs (8 atoms): 621 to 1,251 s each on 16 vCPUs (AMD EPYC).", "rev-vdW-DF2 relaxation in VASP, 13 runs (4 to 8 atoms): 41 to 339 s each on 8 vCPUs (AMD EPYC, Intel Xeon).", "rev-vdW-DF2 relaxation in VASP, 5 runs (8 atoms): 401 to 624 s each on 16 vCPUs (AMD EPYC).", "rev-vdW-DF2 single point and bands in VASP, 2 runs (8 atoms): 142 to 143 s each on 16 vCPUs (AMD EPYC).", "rev-vdW-DF2 single point and bands with spin–orbit coupling in VASP, 2 runs (8 atoms): 482 to 517 s each on 32 vCPUs (AMD EPYC).", "rev-vdW-DF2 single points in VASP, 2 runs (8 atoms): 400 to 498 s each on 8 vCPUs (AMD EPYC).", "optB86b-vdW relaxation in VASP, 13 runs (4 to 8 atoms): 50 to 433 s each on 8 vCPUs (AMD EPYC, Intel Xeon).", "optB86b-vdW relaxation in VASP, 5 runs (8 atoms): 204 to 8,784 s each on 16 vCPUs (AMD EPYC, Intel Xeon).", "optB86b-vdW single point and bands in VASP, 2 runs (8 atoms): 98 to 193 s each on 16 vCPUs (AMD EPYC).", "optB86b-vdW single points in VASP, 2 runs (8 atoms): 465 to 745 s each on 8 vCPUs (AMD EPYC).", "LDA relaxation in VASP, 13 runs (4 to 8 atoms): 33 to 291 s each on 8 vCPUs (AMD EPYC, Intel Xeon).", "LDA relaxation in VASP, 5 runs (8 atoms): 184 to 434 s each on 16 vCPUs (AMD EPYC).", "LDA single point and bands in VASP, 2 runs (8 atoms): 167 to 182 s each on 16 vCPUs (AMD EPYC).", "LDA single points in VASP, 2 runs (8 atoms): 341 to 387 s each on 8 vCPUs (AMD EPYC).", "HSE06-D3(BJ) single point in VASP, 4 runs (8 atoms): 673 to 1,056 s each on 32 vCPUs (AMD EPYC).", "r²SCAN+rVV10 single points with spin in VASP, 2 runs (8 atoms): 625 to 844 s each on 16 vCPUs (AMD EPYC).", "r²SCAN+rVV10 single points of the layers, together and alone, in VASP, 2 runs (8 atoms): 284 to 337 s each on 16 vCPUs (AMD EPYC, Intel Xeon)."]}